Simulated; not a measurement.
{"step": "SiCl2N(C(CH3)(NCH(CH3)2))(CH(CH3)2)* → iPr-amd* + SiCl2*", "abbreviations": {"iPr-amd": "N,N'-diisopropylacetamidinate, C8H17N2"}, "face": "CoSi(100)", "about": "Part of a network of reactions for the thermal atomic layer deposition of CoSi on itself. The slab was cut from the crystal at rev-vdW-DF2's lattice (a = 4.419 Å), and is 7.5 Å thick, with its lowest 50% of atoms held and Co and Si outermost. In rev-vdW-DF2 it had the lowest surface energy, by only 1 to 3%, of 29 endings of 6 low-index faces that aren't polar, each in its smallest cell, at chemical potentials midway between those of the film's equilibria with its two neighbouring solids. In rev-vdW-DF2's tests of this slab with Cl, CO and an adatom, a finer k-mesh than the energies' moved an energy of adsorption by up to 0.008 eV (0.5%), a wider cell (where the site was the same) by 0.005 eV (0.3%), and more held layers by 0.01 eV (0.7%), where the percentages are of those energies' mean size. The clean slab has no moment in rev-vdW-DF2, but r²SCAN+rVV10 has a magnetic state that is 20 meV an atom lower, which isn't used.", "method": "Plane-wave PAW DFT in our DFT code. rev-vdW-DF2 made the structures and vibrations, from starts that learned potentials proposed, and r²SCAN+rVV10, optB88-vdW and RPBE are single points on those structures. optB88-vdW is close kin to rev-vdW-DF2, so their agreement shows little, and RPBE has no dispersion, so it binds large fragments too weakly. A star marks what is adsorbed. Each fragment is alone in its cell on a clean face, where a film that grows is crowded and rough. Energies are electronic, with no zero-point energy unless they say so. The slab is Co64Si64, with its lowest 64 atoms held, in a cell of 1.56 nm² by 25 Å, with a dipole correction. Its k-mesh is 2×2 shifted for structures and 2×2 shifted for energies, which are extrapolated from a Gaussian smearing of 0.2 eV. Each energy had a search for lower electronic states. rev-vdW-DF2's also tested for a magnet, and the other methods have spin only where it found one. Wavenumbers are with the slab held still, so by the reduced mass the stretch of a bond to one of its atoms is too low, by up to about half where that atom is much the lighter. Reactants and products are each at their lowest found, and apart, from runs that aren't among those timed here. Atoms count as bonded within 1.22 times the sum of their covalent radii plus 0.1 Å, and hollows of different stacking aren't told apart.", "search": "The learned potential PET-MAD began 18 scans and 40 guesses with the bonds half made, and refined the lowest, which it also tried at 24 other places. Another learned potential climbed from 32 copies of the lowest tops. DFT tried 4 of the lowest paths, and a lower one may exist. Moves between sites and conformers are taken to be faster than the step. One calculator jumped between all these structures, which is the likely cause of any warning on its trajectory's energy.", "known_errors": ["Against 15 barriers of small molecules on Ru, Rh, Ir and NiAl, derived from measurements (three are those of functionals that match molecular beams, one of them RPBE), the mean absolute error was 0.41 eV (46% of the mean size) in rev-vdW-DF2, 0.50 (55%) in r²SCAN+rVV10, 0.35 (39%) in optB88-vdW and 0.16 (18%) in RPBE. On average rev-vdW-DF2 put the 7 from the gas 0.56 eV (77%) too low, the 5 splittings on the surface 0.29 eV (31%) too low and the 3 recombinations 0.28 eV (22%) too high. In rev-vdW-DF2, 29 differences between them of over 0.2 eV (0.87 on average) were 58% off, and 86% had the right sign. So rev-vdW-DF2 missed our pass mark (0.2 eV and 25%, with differences under 50% off and 85% right in sign). RPBE met it. Trends between faces are barely tested. No measured case had a halogen, a precursor or a large ligand, or was on Mo or a silicide.", "A random 162 steps were searched again on PET-MAD alone, about three times as hard and from another seed. In rev-vdW-DF2 its top was over 0.1 eV lower (about 14% of a typical barrier) in 24, and that much higher in 11. Only 10 of the lower ones were converged saddles that lead to the products, and those were at most 0.5 eV lower.", "As a test of the program alone, VASP made r²SCAN+rVV10 single points on the same structures for 1099 steps of smaller fragments without spin. Its barriers differed from our DFT code's by a mean 0.004 eV (0.6% of their mean size), and by at most 0.03."], "outcome": "The top is a saddle that was converged on DFT's forces, with a negative curvature along its mode. DFT relaxations from its two sides gave the structures before and after it. Those could stop at 0.05 eV/Å, so either may be a shelf and no true minimum.", "top_above_the_reactants_eV": {"rev-vdW-DF2": 0.22, "r²SCAN+rVV10": 0.28, "optB88-vdW": 0.2, "RPBE": 0.12, "range": "0.16 eV, 78% of their mean size (0.08 eV without RPBE)"}, "reaction_energy_eV": {"rev-vdW-DF2": -0.15, "r²SCAN+rVV10": -0.25, "optB88-vdW": -0.03, "RPBE": -0.46, "range": "0.43 eV, 193% of their mean size (0.22 eV without RPBE)", "signs": "too near zero to tell"}, "rates": {"about": "By transition-state theory, at kT/h over the highest in free energy of the top and the two sides, with no tunnelling, diffusion or count of equivalent paths. Where two fragments meet, a constant is per site, and is to be multiplied by both coverages. The adsorbate's atoms vibrate harmonically on a rigid slab, with imaginary modes and those under 50 cm⁻¹ raised to that, which understates the entropy of what is loosely bound.", "°C": [200, 300, 400], "forward": {"rev-vdW-DF2_zero_point_change_to_the_top_eV": -0.03, "rev-vdW-DF2_prefactor_over_the_top_at_300_°C_per_s": "1.4e+13", "log10_rate_constant_per_s": {"rev-vdW-DF2": [11.1, 11.5, 11.8], "r²SCAN+rVV10": [10.5, 11.0, 11.3], "optB88-vdW": [11.3, 11.7, 11.9], "RPBE": [12.2, 12.4, 12.5], "range": [1.7, 1.4, 1.2], "range_without_RPBE": [0.8, 0.7, 0.6]}}, "backward": {"rev-vdW-DF2_zero_point_change_to_the_top_eV": -0.01, "rev-vdW-DF2_prefactor_over_the_top_at_300_°C_per_s": "1.1e+12", "log10_rate_constant_per_s": {"rev-vdW-DF2": [8.2, 8.9, 9.4], "r²SCAN+rVV10": [6.5, 7.5, 8.2], "optB88-vdW": [9.7, 10.1, 10.4], "RPBE": [6.0, 7.1, 7.8], "range": [3.7, 3.0, 2.6], "range_without_RPBE": [3.2, 2.6, 2.2]}}}, "in_rev-vdW-DF2": {"apart": {"SiCl2N(C(CH3)(NCH(CH3)2))(CH(CH3)2)*": "N to 1 Co; N to 1 Si; Si to 1 Co and 1 Si", "iPr-amd*": "N to 1 Co; N to 1 Si", "SiCl2*": "Cl to 1 Co; Si to 2 Co and 1 Si"}, "along_the_path": {"before": {"eV_against_the_top_on_the_structures_mesh": -0.21, "parting_N17–Si28_Å": 1.98, "bonded": "N to 1 Co; N to 1 Si; Si to 1 Co and 1 Si"}, "top": {"eV_against_the_top_on_the_structures_mesh": 0.0, "parting_N17–Si28_Å": 2.7, "bonded": "N to 1 Co; N to 1 Si; Si to 1 Co"}, "after": {"eV_against_the_top_on_the_structures_mesh": -0.15, "parting_N17–Si28_Å": 3.56, "bonded": "N to 1 Co; N to 1 Si; Si to 1 Co and 1 Si"}}, "at_the_top": {"bonds_to_the_slab_Å": {"N6–Co(s)": [1.96], "N17–Si(s)": [1.91], "Si28–Co(s)": [2.1]}, "own_bonds_Å": {"C1–C5": 1.51, "C5–N6": 1.31, "N6–C7": 1.5, "C7–C9": 1.53, "C7–C13": 1.53, "C5–N17": 1.39, "N17–C18": 1.51, "C18–C20": 1.53, "C18–C24": 1.53, "Si28–Cl29": 2.1, "Si28–Cl30": 2.1}, "bader_charge_e": -0.5, "bader_charges_e": {"C1": 0.02, "C5": 0.97, "N6": -1.09, "C7": 0.31, "C9": 0.02, "C13": 0.02, "N17": -1.31, "C18": 0.29, "C20": 0.02, "C24": 0.0, "Si28": 1.61, "Cl29": -0.73, "Cl30": -0.74}, "work_function_eV": {"clean": 4.79, "with_it": 4.16}, "d_band_centre_of_the_bonded_atoms_when_clean_eV": -1.05, "largest_move_of_a_slab_atom_Å": 0.23, "wavenumbers_cm-1": "74i 34 53 63 66 79 96 102 125 132 140 156 164 170 175 183 201 208 226 242 245 258 289 318 341 370 395 421 438 469 506 522 567 604 699 768 791 859 884 898 902 920 932 970 1003 1017 1099 1111 1113 1121 1140 1151 1239 1290 1327 1331 1342 1346 1355 1369 1369 1379 1409 1414 1420 1423 1430 1439 1447 1450 1450 1459 1533 2837 2888 2921 2930 2936 2953 2968 2976 2989 2998 3008 3015 3019 3028 3043 3063 3112", "structure_Å": "C1 0.00 0.00 4.26; H2 -0.95 -0.31 4.72; H3 0.77 -0.71 4.57; H4 0.26 0.98 4.65; C5 -0.11 0.01 2.75; N6 -0.35 1.08 2.03; C7 -0.48 2.43 2.64; H8 -0.72 3.07 1.77; C9 0.82 3.01 3.20; H10 1.16 2.55 4.14; H11 1.63 2.91 2.46; H12 0.67 4.08 3.39; C13 -1.70 2.56 3.56; H14 -2.59 2.11 3.09; H15 -1.56 2.09 4.54; H16 -1.91 3.62 3.73; N17 0.09 -1.22 2.11; C18 -0.74 -2.38 2.60; H19 -0.70 -3.08 1.75; C20 -0.22 -3.17 3.81; H21 0.82 -3.49 3.67; H22 -0.31 -2.63 4.76; H23 -0.84 -4.08 3.89; C24 -2.21 -2.00 2.80; H25 -2.81 -2.91 2.94; H26 -2.61 -1.46 1.91; H27 -2.37 -1.36 3.67; Si28 2.75 -1.69 2.06; Cl29 3.31 -2.95 3.65; Cl30 3.12 0.16 2.97; Co(s) -0.56 1.03 0.08; Si(s) 0.40 -1.10 0.23; Co(s) 2.61 -2.10 0.00"}}, "notes": ["Whatever has over nine atoms other than H is in a wider cell than the rest. Each energy is taken against its own cell's clean slab."], "run_times": ["a search for a fragment's poses with the learned potential PET-MAD (158 atoms): 1,561 s on 16 vCPUs (Intel Xeon).", "a search for a step's saddles with the learned potential PET-MAD (158 atoms): 2,739 s on 16 vCPUs (Intel Xeon).", "rev-vdW-DF2 search for a saddle and its ends in our DFT code, with the learned potential PET-MAD choosing the steps, 2 runs (158 atoms): 898 to 1,941 s each on 16 vCPUs (Intel Xeon).", "rev-vdW-DF2 relaxation of a slab in our DFT code (128 atoms): 64 s on 16 vCPUs (AMD EPYC).", "rev-vdW-DF2 single point on a slab in our DFT code, with a search for lower electronic states, 3 runs (128 to 158 atoms): 55 to 2,722 s each on 16 vCPUs (AMD EPYC).", "r²SCAN+rVV10 single point on a slab in our DFT code, with a search for lower electronic states, 2 runs (128 to 158 atoms): 196 to 428 s each on 16 vCPUs (AMD EPYC, Intel Xeon).", "optB88-vdW single point on a slab in our DFT code, with a search for lower electronic states, 2 runs (128 to 158 atoms): 63 to 68 s each on 16 vCPUs (AMD EPYC).", "RPBE single point on a slab in our DFT code, with a search for lower electronic states, 2 runs (128 to 158 atoms): 44 to 135 s each on 16 vCPUs (AMD EPYC, Intel Xeon).", "searches for saddles and their ends with a learned potential, and not DFT (158 atoms): 30 s on one shared H100.", "rev-vdW-DF2 force constants of an adsorbate by finite differences in our DFT code, 5 runs (158 atoms): 974 to 3,090 s each on 16 vCPUs (AMD EPYC, Intel Xeon)."]}